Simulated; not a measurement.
{"title": "H₂O breaking the Si–Ge dimer bond of (*GeH)(*Si)₂SiH, on Si₀.₅Ge₀.₅(100)-(2×1), with one H on each dimer atom, at site 6", "sort": "cleavage of a dimer bond", "process": "chemical etching, by neutral molecules or atoms in a vacuum, with no ions, light or solvent", "equation": "(*GeH)(*Si)₂SiH + H₂O(g) → (*Si)₂SiH(OH) + *GeH₂", "notation": "A star marks an atom that is bound to the rest of the solid, a dot a dangling bond, and (g) one molecule or atom in the gas.", "surface": "Si₀.₅Ge₀.₅(100)-(2×1), with one H on each dimer atom.", "molecules": ["H₂O, water"], "series": [{"series": "A molecule breaks one of a surface atom's bonds (the proton's relay: none; the surface: Si₀.₅Ge₀.₅(100)-(2×1), with one H on each dimer atom; the site: 6; the bond: to *GeH (a dimer bond); the atom's end groups: H; the atom's bonds to the solid: 3)", "what_changes": "the etchant", "here": "H₂O"}, {"series": "A molecule breaks one of a surface atom's bonds (the etchant: H₂O; the proton's relay: none; the surface: Si₀.₅Ge₀.₅(100)-(2×1), with one H on each dimer atom; the site: 6; the atom's end groups: H; the atom's bonds to the solid: 3; the kind of bond: one to the solid)", "what_changes": "the bond", "here": "to *GeH (a dimer bond)"}, {"series": "A molecule breaks one of a surface atom's bonds (the etchant: H₂O; the proton's relay: none; the surface: Si₀.₅Ge₀.₅(100)-(2×1), with one H on each dimer atom; the site: 6; the bond: to *GeH (a dimer bond); the atom's bonds to the solid: 3)", "what_changes": "the atom's end groups", "here": "H"}, {"series": "A molecule breaks one of a surface atom's bonds (the etchant: H₂O; the proton's relay: none; the atom's end groups: H; the atom's bonds to the solid: 3; the kind of bond: one to the solid)", "what_changes": "the surface and its site, and where an atom has unlike bonds the one that breaks", "here": "Si₀.₅Ge₀.₅(100)-(2×1), with one H on each dimer atom; site 6; (*GeH)(*Si)₂SiH; bond to *GeH (a dimer bond)"}], "method": {"slab": "The slab was cut from the bulk crystal, with 7 atomic layers and an H-capped back. The lowest 2 layers and their H are held. For this record DFT relaxed all but the 32 held atoms of the slab's 80 (Ge₂₈Si₂₈H₂₄), in a periodic cell of 11.07 by 11.07 Å at 90° (1.22 nm²) that is 25 Å high. The cell's sides and the held atoms' places were set beforehand, with our DFT code, another plane-wave PAW code.", "dft": "Plane-wave PAW DFT in VASP 6.6.1, with a cutoff of 500 eV, a 2×2 mesh of k-points shifted from Γ by 0.5 and 0.5 of a step, Gaussian smearing of 0.01 eV and a dipole correction. Each gas is one molecule in a box, at the same cutoff. The PAW datasets are VASP's Ge_GW, Ge_d, H_GW, O_GW_new and Si, whose projectors are applied in real space on slabs. Of an element's two, the one with the d shell as valence is for its atoms in the bonds that the search named, those that leave, those bound to N, O or F before the step, and a gas's. Structures were converged on r²SCAN+rVV10's own forces, to 0.03 eV/Å unless a doubt says otherwise, by our optimiser, in which a learned potential only chooses the next point. Each energy is then a single point from a fresh start, with its total moment held at a whole number. Where a closed shell on a slab had orbitals that polarise easily, or a narrow gap, a start with opposed moments was tried too, and a triplet if that won, if the gap was narrow or, in r²SCAN+rVV10, if one atom had filled and empty levels close together. A molecule with a small gap was tried at other total moments. Other methods began from r²SCAN+rVV10's moments, and on a slab kept an open shell's total. The lowest state is given, and that search can miss a lower one. The values in HSE06-D3(BJ), rev-vdW-DF2 and RPBE are such single points on r²SCAN+rVV10's structures, and not those methods' own minima or saddles. RPBE has no dispersion term, so can put a state that dispersion binds, as it does a large adsorbed molecule, far too high. Short launches in RPBE start each run, seed its spins, and print the charges of r²SCAN+rVV10's orbitals, which they then hold still. Their energies and forces, of which VASP can warn, aren't used. HSE06's exact exchange is on VASP's coarser grid (PRECFOCK = Fast), which by an estimate puts about 1% of such cases off by 0.02 to 0.05 eV, or over 10% of a small value.", "search": "Paths were searched with the potential PET-MAD (PET-MAD-S 1.6, learned from r²SCAN without spin), with D3(BJ) added. From 1 choice of reacting atoms it relaxed 100 poses with the bonds half made, tried to climb from 6 of them to saddles, and drove the bonds from 10 other starts, and found 14 paths, repeats included. 4 of the lowest paths were then tried in DFT. The record gives one that runs downhill from the gas if there is one, and otherwise the lowest, preferring those without side reactions. Each saddle has a negative curvature in DFT, and was followed down on both sides. A lower path, or another reaction altogether, may exist. Any barrier between the gas and the path's start wasn't searched for in DFT. Beside those counts, a second search from 25 new starts, with another learned potential, offered DFT two further paths. The lowest product was also sought by a second search, from new starts. DFT also relaxed an adsorbed form that an earlier search had met on this surface, for this step or another. That gave the adsorbed complex.", "clusters": "A value “on a cluster” is the slab's in HSE06-D3(BJ), plus the named method's less HSE06-D3(BJ)'s on H16Ge3OSi6, which is cut from each structure around the reacting atoms, with H on its 12 cut bonds. A gas is its own cluster. Those runs are PySCF's, all-electron and scalar-relativistic (X2C), with density fitting and no counterpoise correction. The functionals are in x2c-TZVPPall with added diffuse functions, and the VV10 and rVV10 terms are evaluated on densities that were converged without them. Whatever the cluster leaves out, such as most of a molecule's binding by dispersion, stays the hybrid's. As a test of the cut, the change from r²SCAN+rVV10 to HSE06-D3(BJ) in the reaction energy differs by 0.01 eV between cluster and slab, or 1% of that value. In six steps of deposition, ωB97M-V's values on a cluster lay a mean 0.07 eV (6%) from its values on the whole slab in our DFT code, mostly binding more, and 0.19 eV (25%) for one adsorption.", "zero_point_terms": "They are harmonic, from the vibrations of 11 atoms at and around the reacting bonds, with all the others held. DFT's are from central differences of 0.03 Å, which soften the turning of an X–H, so that a free H₂'s or HF's reads up to about 200i cm⁻¹. "}, "known_errors": ["Where 17 saddles from the same search were set against experiments, mostly for small molecules on silicon and metals, r²SCAN+rVV10's energy from the gas was off by 0.38 eV on average (70% of their mean size), and too low in 16. Against seven measured activation energies of eliminations from silanes, halodisilanes and germanes in the gas, r²SCAN+rVV10 with zero-point terms was off by 0.18 eV on average (8%), and missed our mark on the changes between like reactions (0.28 eV off, or about 100% of their mean size). On those molecules ωB97M-V (7%) and CCSD(T) (5%) met our marks. The highest step of one atom's removal didn't predict the measured activation energies of eight whole etches of Si and SiO₂, and missed our mark. Three of those, all by halogens or their atoms, had a stage for which no path to a stable product was found, and the other five were off by 0.8 eV on average (about 80%). These checks, and any counts of repeated searches, are from calculations in our DFT code, another code. The quickest 26 of 28 steps that were searched afresh in both codes had the same sort of outcome, though in one a search found only a part of the path. Their r²SCAN+rVV10 barriers and other energies differed by a mean 0.018 eV (under 2%), and by at most 0.05 eV but for two reaction energies (0.13 and 0.28 eV), whose searches probably found different products. The other 2 weren't compared.", "In a random 44 steps with a whole barrier, a harder search from another seed moved that by a mean 0.04 eV (3%), and lowered no highest saddle by over 0.05 eV, but in two it found only a barrier 0.3 or 0.5 eV (5 or 48%) higher. Of eight with a partial or stray path, it lowered one by 1.05 eV (75% of those barriers' mean). Of 11 with no barrier, it gave a saddle in one. ", "Energies are electronic ones, extrapolated to no smearing, with no zero-point, thermal or entropy terms and no spin–orbit coupling. They hold for this slab and coverage, and the slab's size wasn't varied for this case."], "doubts": ["The alloy is one random arrangement, with each layer half Ge and every dimer Si–Ge, whereas Ge gathers at a real face."], "reacting_bonds": {"mechanism_searched": "The reacting Si atom gains OH, and the Ge atom from which it parts gains H.", "site_and_mechanism": "directly", "bonds_to_form": ["Si55–O81", "Ge54–H82"], "bonds_to_break": ["O81–H82", "Si55–Ge54"]}, "outcome": "One saddle was found on the path.", "values": [{"quantity": "barrier", "definition": "The energy of the saddle less that of the adsorbed complex. The path itself starts 0.09 eV above the latter, and no barrier between those two was calculated.", "eV": {"r²SCAN+rVV10": 1.19, "HSE06-D3(BJ)": 1.23, "rev-vdW-DF2": 1.09, "RPBE": 1.19, "ωB97M-V on a cluster": null}, "agreement": "The slab's 3 methods with dispersion span 0.14 eV, or 12% of r²SCAN+rVV10's value.", "zero_point_term_to_add_eV": {"r²SCAN+rVV10": 0.0}}, {"quantity": "saddle's energy from the gas", "definition": "The energy of the saddle less that of the reactants apart. It's negative where the saddle lies below the gas's level.", "eV": {"r²SCAN+rVV10": 0.93, "HSE06-D3(BJ)": 0.99, "rev-vdW-DF2": 0.85, "RPBE": 1.28, "ωB97M-V on a cluster": 1.03}, "agreement": "The slab's 3 methods with dispersion agree on the sign, and span 0.14 eV, or 15% of r²SCAN+rVV10's value. RPBE, without dispersion, has the same sign as r²SCAN+rVV10.", "zero_point_term_to_add_eV": {"r²SCAN+rVV10": 0.05}}, {"quantity": "reverse barrier", "definition": "The energy of the saddle less that of the path's end.", "eV": {"r²SCAN+rVV10": 1.66, "HSE06-D3(BJ)": 1.61, "rev-vdW-DF2": 1.5, "RPBE": 1.49, "ωB97M-V on a cluster": 1.79}, "agreement": "The slab's 3 methods with dispersion span 0.16 eV, or 10% of r²SCAN+rVV10's value.", "zero_point_term_to_add_eV": {"r²SCAN+rVV10": 0.06}}, {"quantity": "largest rise", "definition": "Each method's own largest rise from one state to a later one, between the reactants and the products, among the states that it calculated. In r²SCAN+rVV10 it's from the adsorbed complex to the saddle.", "eV": {"r²SCAN+rVV10": 1.19, "HSE06-D3(BJ)": 1.23, "rev-vdW-DF2": 1.09, "RPBE": 1.28, "ωB97M-V on a cluster": null}, "agreement": "The slab's 3 methods with dispersion span 0.14 eV, or 12% of r²SCAN+rVV10's value.", "zero_point_term_to_add_eV": {"r²SCAN+rVV10": 0.0}}, {"quantity": "adsorption energy", "definition": "The energy of the adsorbed complex less that of the reactants apart. It's negative where the gas binds, before it reacts. Only places near the reacting sites were searched.", "eV": {"r²SCAN+rVV10": -0.26, "HSE06-D3(BJ)": -0.24, "rev-vdW-DF2": -0.24, "RPBE": 0.09, "ωB97M-V on a cluster": null}, "agreement": "The slab's 3 methods with dispersion agree on the sign, and span 0.02 eV, or 8% of r²SCAN+rVV10's value. RPBE, without dispersion, has the opposite sign to r²SCAN+rVV10.", "zero_point_term_to_add_eV": {"r²SCAN+rVV10": 0.05}}, {"quantity": "reaction energy", "definition": "The energy of the path's end less that of the reactants apart. It's negative where the step releases energy. The product is the minimum in which this path ends, and may not be the lowest.", "eV": {"r²SCAN+rVV10": -0.73, "HSE06-D3(BJ)": -0.62, "rev-vdW-DF2": -0.65, "RPBE": -0.21, "ωB97M-V on a cluster": -0.77}, "agreement": "The slab's 3 methods with dispersion agree on the sign, and span 0.11 eV, or 15% of r²SCAN+rVV10's value. RPBE, without dispersion, has the same sign as r²SCAN+rVV10.", "zero_point_term_to_add_eV": {"r²SCAN+rVV10": -0.01}}], "rate_constants": {"about": "log₁₀ of rates in s⁻¹ over one saddle at one site, by harmonic transition-state theory. Each takes its method's energies, and r²SCAN+rVV10's quantum vibrations of the atoms that the zero-point terms cover, with those under 50 cm⁻¹ raised to that. The spread is that of the methods with dispersion. It isn't the whole error, since tunnelling, other paths, anharmonic motion and the other atoms' entropy are left out. None is given where a barrier is too low for the theory, or from a molecule that the method binds by under 3kT. They haven't been checked against measurements, and aren't rates of growth or etching.", "tables": [{"of": "From the gas over the saddle. It's for a free site and an ideal gas at 1 Torr, and holds while adsorbed molecules mostly desorb again. None is given where they would mostly fill the site.", "rates": [{"celsius": 25, "log10_per_second": {"r²SCAN+rVV10": -13.7, "HSE06-D3(BJ)": -14.7, "rev-vdW-DF2": -12.4, "RPBE": -19.7, "ωB97M-V on a cluster": -15.4}, "spread_in_decades": 3.0}, {"celsius": 250, "log10_per_second": {"r²SCAN+rVV10": -6.6, "HSE06-D3(BJ)": -7.2, "rev-vdW-DF2": -5.9, "RPBE": -10.0, "ωB97M-V on a cluster": -7.6}, "spread_in_decades": 1.7}, {"celsius": 600, "log10_per_second": {"r²SCAN+rVV10": -2.8, "HSE06-D3(BJ)": -3.1, "rev-vdW-DF2": -2.3, "RPBE": -4.8, "ωB97M-V on a cluster": -3.3}, "spread_in_decades": 1.0}]}, {"of": "From the adsorbed complex over the saddle. The molecule can desorb instead, so this doesn't rank gases by how readily they react.", "rates": [{"celsius": 25, "log10_per_second": {"r²SCAN+rVV10": -8.3, "HSE06-D3(BJ)": -8.9, "rev-vdW-DF2": -6.5, "RPBE": null}, "spread_in_decades": 2.4}, {"celsius": 250, "log10_per_second": {"r²SCAN+rVV10": 0.2, "HSE06-D3(BJ)": -0.2, "rev-vdW-DF2": 1.2, "RPBE": null}, "spread_in_decades": 1.4}]}, {"of": "Backwards from the path's end over the saddle.", "rates": [{"celsius": 25, "log10_per_second": {"r²SCAN+rVV10": -16.8, "HSE06-D3(BJ)": -16.1, "rev-vdW-DF2": -14.1, "RPBE": -14.1, "ωB97M-V on a cluster": -19.1}, "spread_in_decades": 5.0}, {"celsius": 250, "log10_per_second": {"r²SCAN+rVV10": -4.3, "HSE06-D3(BJ)": -3.9, "rev-vdW-DF2": -2.8, "RPBE": -2.7, "ωB97M-V on a cluster": -5.6}, "spread_in_decades": 2.8}, {"celsius": 600, "log10_per_second": {"r²SCAN+rVV10": 2.3, "HSE06-D3(BJ)": 2.6, "rev-vdW-DF2": 3.3, "RPBE": 3.3, "ωB97M-V on a cluster": 1.5}, "spread_in_decades": 1.8}]}]}, "notes": ["A separate search over sites and conformers found no product of this equation alone that lies more than 0.05 eV below this path's.", "ωB97M-V on a cluster gave no energy for the adsorbed complex. That calculation wasn't run."], "states": {"about": "All of these are r²SCAN+rVV10's, unless a key names another method. An atom's number is its place in the cell, and a bonded neighbour is any atom within about 1.3 times the sum of the covalent radii, which at a saddle can be a mere contact. Energies count from the surface before the step, with any arriving gas far away. An imaginary wavenumber is from DFT's curvature along a direction that the optimiser's model gave, so its size is roughly a lower limit. Stiff vibrations are the harmonic ones above 1300 cm⁻¹, of the atoms around the reacting bonds alone. A slab's gap and edges are those of the whole thin slab at its k-points, surface states and underside included, so they aren't the material's own. Those points omit Γ, so they can overstate even the slab's gap, and serve only to compare states. Where a molecule has no bound empty level, its LUMO is a state of its box. The dipole is the whole cell's, and is positive where its positive end is on top. Bader's charges are left out where their basins were doubtful, and on a slab with covalent bonds between like atoms, where their signs can mislead. Hirshfeld's are on another scale, and are usually several times smaller. ", "in_order": [{"state": "the surface before the step", "is": "a minimum", "lengths_Å": {"Si55–Ge54": 2.46}, "stiff_vibrations_per_cm": [2058, 2155], "bonded_neighbours_Å": {"Ge54": "H78 1.54, Si43 2.40, Si55 2.46, Ge46 2.44", "Si55": "H79 1.49, Si47 2.35, Si48 2.36, Ge54 2.46"}, "hirshfeld_charges_e": {"Ge54": 0.06, "Si55": 0.07}, "gap_eV": {"r²SCAN+rVV10": 1.68, "HSE06-D3(BJ)": 2.07}, "band_edges_from_the_vacuum_eV": {"r²SCAN+rVV10": {"highest_filled": -5.06, "lowest_empty": -3.38}, "HSE06-D3(BJ)": {"highest_filled": -5.26, "lowest_empty": -3.19}}, "dipole_e_Å": 0.01}, {"state": "the arriving gas", "is": "a molecule of H₂O", "lengths_Å": {"O81–H82": 0.96}, "stiff_vibrations_per_cm": [1629, 3778, 3882], "bonded_neighbours_Å": {"O81": "H82 0.96, H83 0.96", "H82": "O81 0.96"}, "hirshfeld_charges_e": {"O81": -0.31, "H82": 0.15}, "homo_lumo_gap_eV": {"r²SCAN+rVV10": 7.19, "HSE06-D3(BJ)": 7.95}}, {"state": "the adsorbed complex", "is": "a minimum off the path, the lowest that was found with the gas whole, which may lie at another site", "energy_eV": -0.26, "lengths_Å": {"O81–H82": 0.96, "H83–Ge52": 2.99, "H83–H76": 2.11}, "stiff_vibrations_per_cm": [1627, 2056, 2175, 3722, 3818], "bonded_neighbours_Å": {"Ge52": "H76 1.56, Ge44 2.44, Ge45 2.45, Si49 2.45", "H76": "Ge52 1.56", "O81": "H82 0.96, H83 0.97", "H82": "O81 0.96", "H83": "O81 0.97"}, "hirshfeld_charges_e": {"Ge52": 0.06, "H76": -0.07, "O81": -0.27, "H82": 0.14, "H83": 0.13}, "gap_eV": {"r²SCAN+rVV10": 1.68, "HSE06-D3(BJ)": 2.07}, "dipole_e_Å": 0.04}, {"state": "the path's start", "is": "a minimum", "energy_eV": -0.18, "lengths_Å": {"Si55–O81": 3.42, "Ge54–H82": 3.54, "O81–H82": 0.96, "Si55–Ge54": 2.45}}, {"state": "the saddle", "is": "a saddle", "energy_eV": 0.93, "lengths_Å": {"Si55–O81": 1.94, "Ge54–H82": 2.37, "O81–H82": 0.99, "Si55–Ge54": 3.02}, "angles_deg": {"H82–O81–Si55": 105, "Ge54–Si55–O81": 73, "O81–H82–Ge54": 128, "Si55–Ge54–H82": 51}, "stiff_vibrations_per_cm": [1464, 1927, 2021, 3217, 3631], "bonded_neighbours_Å": {"Ge54": "H78 1.57, Si43 2.39, Ge46 2.44", "Si55": "H79 1.51, O81 1.94, Si48 2.34, Si47 2.34", "O81": "H83 0.97, H82 0.99, Si55 1.94", "H82": "O81 0.99"}, "hirshfeld_charges_e": {"Ge54": -0.03, "Si55": 0.14, "O81": -0.14, "H82": 0.14}, "gap_eV": {"r²SCAN+rVV10": 1.6, "HSE06-D3(BJ)": 2.0}, "dipole_e_Å": 0.38}, {"state": "the path's end", "is": "a minimum", "energy_eV": -0.73, "lengths_Å": {"Si55–O81": 1.66, "Ge54–H82": 1.53, "O81–H82": 2.54, "Si55–Ge54": 4.34}, "stiff_vibrations_per_cm": [2059, 2122, 2136, 3808], "bonded_neighbours_Å": {"Ge54": "H82 1.53, H78 1.54, Si43 2.39, Ge46 2.43", "Si55": "H79 1.50, O81 1.66, Si47 2.34, Si48 2.36", "O81": "H83 0.96, Si55 1.66", "H82": "Ge54 1.53"}, "hirshfeld_charges_e": {"Ge54": 0.1, "Si55": 0.22, "O81": -0.29, "H82": -0.06}, "gap_eV": {"r²SCAN+rVV10": 1.72, "HSE06-D3(BJ)": 2.11}, "dipole_e_Å": 0.07}]}, "structures": {"about": "Positions in Å of the reacting groups and the atoms that hold them, with the vacuum along +z. The minima and saddles are r²SCAN+rVV10's. The slab is periodic in its plane, so two bonded atoms may be printed a cell apart.", "the path's start": "Si43 4.07 9.77 13.86; Ge46 1.29 6.99 13.93; Si47 -1.28 9.61 13.92; Si48 1.45 12.35 13.85; Ge54 2.26 8.87 15.15; Si55 0.50 10.58 15.10; H78 2.66 8.48 16.58; H79 0.11 10.99 16.48; O81 2.59 11.01 17.78; H82 3.50 10.73 17.89; H83 2.62 11.97 17.87", "the saddle": "Si43 4.07 9.73 13.86; Ge46 1.32 7.00 13.97; Si47 -1.31 9.59 13.92; Si48 1.47 12.37 13.79; Ge54 2.28 8.88 15.19; Si55 0.12 10.99 15.13; H78 2.95 8.27 16.47; H79 -0.85 11.99 15.72; O81 0.68 10.81 16.98; H82 1.52 10.28 16.94; H83 0.80 11.66 17.44", "the path's end": "Si43 4.13 9.74 13.86; Ge46 1.32 6.95 13.96; Si47 -1.33 9.64 13.93; Si48 1.42 12.39 13.83; Ge54 2.97 8.18 15.25; Si55 -0.13 11.22 15.18; H78 4.03 7.14 15.66; H79 -1.11 12.26 15.62; O81 0.55 10.49 16.51; H82 2.41 8.77 16.54; H83 1.15 11.02 17.04"}, "run_times": ["search for the step's paths with the learned potential PET-MAD and D3(BJ) (83 atoms): 1,684 s on 16 vCPUs (AMD EPYC).", "starts for a second search with the learned potential PET-MAD and D3(BJ) (83 atoms): 236 s on 8 vCPUs (AMD EPYC).", "searches for saddles and their ends with a learned potential, and not DFT (83 atoms): 49 s on one shared H100.", "single points on a second search's paths with the learned potential PET-MAD and D3(BJ) (83 atoms): 31 s on 4 vCPUs (AMD EPYC).", "search for the lowest product with the learned potential PET-MAD and D3(BJ) (83 atoms): 193 s on 16 vCPUs (AMD EPYC).", "first guesses at the step's saddles with the learned potential PET-MAD and D3(BJ) (83 atoms): 321 s on 16 vCPUs (AMD EPYC).", "relaxations with a learned potential, and not DFT (83 atoms): 30 s on one shared H100.", "checks of the proposed structures with the learned potential PET-MAD and D3(BJ) (83 atoms): 13 s on 8 vCPUs (AMD EPYC).", "single points of a molecule or a capped cluster in HSE06-D3(BJ), ωB97M-V, r²SCAN+rVV10, in a triple-zeta basis, in PySCF, 3 runs (23 to 26 atoms): 232 to 322 s each on 16 vCPUs (AMD EPYC, Intel Xeon).", "single points of a molecule or a capped cluster in HSE06-D3(BJ), ωB97M-V, r²SCAN+rVV10, in a triple-zeta basis, in PySCF (3 atoms): 12 s on 8 vCPUs (AMD EPYC)."]}